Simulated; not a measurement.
{"formula": "Ca2LaNbO6", "space_group": "Pc", "property": "point defect", "of": {"defect": "La on Nb's site"}, "method": {"name": "r²SCAN supercell at one k-point, searched from several starting structures in PBEsol, relaxed in VASP, given its energies by single points in our DFT code, corrected for its size, and set against HSE06's band edges", "program": "VASP 6.6.1 for the supercells' structures, with our DFT code for their energies, our DFT code for the band edges and the permittivity, and pydefect 0.10.1 for the correction", "known_error": "This sort of defect wasn't checked systematically, but donors' levels deeper than 0.1 eV were 0.4 eV from measured ones on average, and anion vacancies' 0.6 eV, and localised holes were up to 0.8 eV too deep; formation energies were 0.5 eV off for Schottky and Frenkel pairs, nearly all in halides, and a like calculation of neutral oxygen vacancies was 0.8 eV off. All those tests but the oxygen vacancies' had VASP's energies for the supercells, and not our DFT code's. The cells weren't relaxed again in our DFT code, which would usually change the energies only slightly. A capture's relaxation and emission peak are more sensitive to that."}, "notes": ["Charges from +4 to −2 were calculated, in a supercell of 80 atoms whose images lie 11.3 Å apart. There, at one mean-value k-point, away from Γ, VASP relaxed 27 defect structures with PBEsol, and then, with r²SCAN, the best at each charge that the defect held. A relaxation stops, often at its first step in the second functional, once it is predicted to gain under 4 meV more in the first or 8 meV in the second, and that gain is counted. One that runs out of steps may have up to 50 meV left. The size correction (after Kumagai and Oba) uses a static permittivity of 25 to 46 by axis.", "Where La has a partly filled d or f shell, its levels are less sure, since r²SCAN misplaces such a shell.", "The remaining notes are on the crystal's structure and ground state.", "In a wide-gap oxide of Ti, V, Nb, Ta, Mo or W, the gap in r²SCAN is typically 0 to 15% below the measured edge of absorption, by our tests."], "caution": "Some of these results are doubtful; see the notes after them.", "structure": {"cell": {"a": 5.658, "b": 5.903, "c": 9.924, "beta": 124.66}, "sites": [["Ca", "2a", 0, 0.1942, 0], ["Ca", "2a", 0.2284, 0.2478, 0.7461], ["La", "2a", 0.461, 0.3036, 0.4913], ["Nb", "2a", 0.7265, 0.2474, 0.2437], ["O", "2a", 0.0674, 0.0676, 0.2998], ["O", "2a", 0.3893, 0.4273, 0.1934], ["O", "2a", 0.4823, 0.0314, 0.6762], ["O", "2a", 0.617, 0.2978, 0.0165], ["O", "2a", 0.8454, 0.1949, 0.4751], ["O", "2a", 0.9694, 0.4706, 0.8139]], "relaxed_in": "r²SCAN", "starting_structure": "a guess, made by putting other elements into another crystal's structure, and relaxing or resizing it with learned potentials"}, "values": {"host_band_gap_eV": 5.1, "stable_charges": null, "transition_levels": [{"charges": "+3/+2", "above_valence_band_eV": null, "below_conduction_band_eV": null}, {"charges": "+2/-1", "above_valence_band_eV": 1.3, "below_conduction_band_eV": 3.8}, {"charges": "-1/-2", "above_valence_band_eV": 1.69, "below_conduction_band_eV": 3.41, "kind": "hole localised at the defect"}], "formation_energy_with_fermi_level_at_valence_band_top_eV": {"+3": null, "+2": 2.11, "-1": 6.01, "-2": 7.7}, "formation_energy_with_fermi_level_in_mid_gap_eV": 2.6, "growth_for_these_energies": {"favours_the_defect": "most", "chemical_potentials_from_elements_at_0_K_eV": {"La": -7.63, "Nb": -8.77}, "in_equilibrium_with": ["O₂ gas at 1000 K and 1 bar", "solid CaO from the Materials Project", "solid La₃NbO₇ from the Materials Project"]}, "opposite_growth": {"chemical_potentials_from_elements_at_0_K_eV": {"La": -2.88, "Nb": -0.52}, "in_equilibrium_with": ["solid Ca₄Nb₂O₉ from the Materials Project", "solid La₃NbO₇ from the Materials Project", "solid CaNb₂O₄ from the Materials Project"], "adds_to_formation_energy_eV": 3.51}, "unpaired_electrons": {"+3": 1, "+2": 0, "-1": 1, "-2": 0}, "capture_of_a_carrier": {"charge_before": -1, "captures": "electron", "zero_phonon_line_eV": 3.41, "relaxation_energy_eV": 0.76, "mean_phonon_energy_meV": 63, "huang_rhys_factor": null, "classical_barrier_to_nonradiative_capture_eV": 2.34, "emission_peak_if_radiative_eV": 2.66, "emission_width_at_300_K_eV": 0.56}}, "ground_state": {"method": "r²SCAN", "program": "our DFT code", "energy_above_hull_meV_per_atom": 0, "magnetic_order": "none"}, "notes_on_the_results": {"notes": ["Aligned by the mean electrostatic potential, HSE06's valence-band top lies 0.72 eV below r²SCAN's, and its conduction-band bottom 0.42 eV above r²SCAN's, whose gap is 3.96 eV with the supercell's settings. Unless it is said below, a deep level stays put while those edges move, so its depth changes by that edge's shift.", "The formation energies and levels are from single points in our DFT code with r²SCAN, at the same k-point, on the structures that VASP relaxed: the perfect cell's and the defect's at charges of +4, +3, +2, +1, 0, −1 and −2, and also as the trapped hole distorts it. The elements' energies are our DFT code's too, as the chemical potentials are. The structures, the spins, the orbitals that decide which states count and the relaxation that follows a capture are VASP's. So are r²SCAN's own gap and band edges above, and the energy by which the perfect crystal traps a carrier, which therefore compares only roughly with the energies here.", "The level (+2/−1) takes more than one electron at once, but the energy at a charge of +1 or 0 isn't settled, so a negative U isn't shown. At the level (−1/−2) the hole is localised on a pair of O that were 4.54 Å apart. Its energy is taken from the orbital that it empties, in the distorted cell with that orbital filled, since r²SCAN would spread it out, and moves with the valence-band top from r²SCAN to HSE06.", "At a charge of −2, it has 6 O at 2.30 to 2.37 Å, where Nb had 6 O at 1.98 to 2.02 Å. At a charge of +2, it has 6 O at 2.22 to 2.44 Å, where Nb had 6 O at 1.98 to 2.02 Å, and lies 0.6 Å off the site, and one O atom has moved 1.5 Å off its site, and two O have formed a bond of 1.50 Å. At a charge of +3, with one unpaired electron and 63% of the atoms' spin on two O, it has 6 O at 2.19 to 2.41 Å, where Nb had 6 O at 1.98 to 2.02 Å, and lies 0.5 Å off the site, and one O atom has moved 1.4 Å off its site, and two O have formed a bond of 1.49 Å. At a charge of −1 the defect has the localised hole. It is shared by two O, which close from 4.54 to 4.42 Å and hold 41% and 32% of its orbital.", "At a charge of −1 the defect can capture an electron from the conduction-band bottom, which frees 3.41 eV. The atoms then move, by 5.8 amu^½ Å in mass-weighted distance, and give 0.76 eV to phonons, so the emission peaks at 2.66 eV. Of that relaxation, 0.35 eV is the correction for the cell's size, mostly for the ions' polarisation beyond it. The motion and its forces are only those within the cell. By the forces that set off that motion, the phonons' mean energy is 63 meV, and so the Huang–Rhys factor is 12. That makes the band 0.51 eV wide at half its height in the cold, and 0.56 eV at 300 K. The two states' parabolas cross 2.3 eV up, which is the classical barrier to capture without light. Any error in HSE06's gap passes into these energies. Stiff modes rule the phonons' mean energy, and far softer ones the atoms' motion, so that Huang–Rhys factor can't be trusted. The electron is taken from its band's edge, though by this method it first traps itself in this crystal, by 0.62 eV, which would lower the zero-phonon line by as much. In our tests in GaN, this method's emission peaks were 0.15 to 0.9 eV too low.", "This method gives each carrier all of its band edge's move from r²SCAN to HSE06, or none of it, though a carrier may really take a part. Carriers that several atoms near the defect share are given none, which may leave the calculated state too low at a charge of +4, +3, +1 and 0. Carriers in a wide orbital are given all of it, which raises the calculated state by 0.7 eV at a charge of +4, and may be too much. So the energy at a charge of +4, +3, +1 or 0 turns on that, and isn't settled. That leaves the list of stable charges and the level (+3/+2) unsettled.", "By this method a hole also traps itself in the perfect crystal, by 0.72 eV, so no more than the rest of its depth binds it to the defect.", "These numbers aren't settled, and are only for information. The charges that came out stable are +3, +2, −1 and −2. With the Fermi level at the valence-band top, the formation energy came out at 1.74 eV at a charge of +4, 1.51 eV at +3, 3.82 eV at +1 and 4.90 eV at 0. Counted from the valence-band top, the runs put the level (+3/+2) at 0.59 eV.", "O₂ is taken as no richer than at 1000 K and 1 bar, and all else is at 0 K. With the Fermi level less than 1.25 eV below the conduction-band bottom its energy is below zero, so it would form until it had pushed the Fermi level back.", "By this method, the last hole at a charge of +3 is bound hardly more deeply, if at all, than one that traps itself in the perfect crystal, which gains 0.72 eV with its self-interaction avoided. So it may belong or pass to the host, and that charge may not be stable. This La has no valence electron left to give once the defect's charge is −2, so at +2 the further holes are on the host's atoms. Only the nearest neighbours are listed, so longer bonds may be left out. In such a compound of Nb, HSE06's gap may be too wide as well as too narrow, and the levels' depths err with it. The edges' error also passes into the formation energies of charged states, and of those with a shallow or localised carrier."]}, "run_times": {"this_property": ["Our DFT code, r²SCAN single point (20 atoms, 36 k-points): 14 s on 4 vCPUs (AMD EPYC).", "Our DFT code, HSE06 single point with band energies (20 atoms, 24 k-points, bands at 3 k-points): 99 s on 16 vCPUs (AMD EPYC).", "Our DFT code, r²SCAN single point with band energies (20 atoms, 80 k-points, bands at 4 k-points): 27 s on 4 vCPUs (AMD EPYC).", "Our DFT code, r²SCAN DFPT Γ-point phonons, permittivity and Born charges with their ground state (20 atoms, 36 k-points, further k-points of its own for the field's response): 48 s on 16 vCPUs (AMD EPYC).", "pydefect, finite-size charge corrections, 43 runs: 2 to 6 s each on 4 vCPUs, summing to 2.5 min.", "Our DFT code, r²SCAN single point, 9 runs (80 atoms, 1 k-point): from 26 s (charged cell) to 85 s on 4 vCPUs (Intel Xeon), summing to 8.6 min.", "Our DFT code, r²SCAN single point with band energies (20 atoms, 80 k-points, bands at 14 k-points): 92 s on 4 vCPUs (Intel Xeon).", "Its runs, timed or not, include those on the perfect crystal, and any on an element, but not those behind its hull of competing phases."]}}